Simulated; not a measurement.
{"formula": "PdPtTeO6", "space_group": "P-31c", "property": "lattice thermal conductivity", "of": {"temperature_K": 300}, "method": {"name": "the phonons' Boltzmann equation with three-phonon, four-phonon and isotope scattering but none by spins, and wave-like tunnelling between branches, on forces from r²SCAN", "program": "The DFT code, phono3py 4.13 and FourPhonon 1.3, with our own scripts for the force constants", "known_error": "In our test of r²SCAN near 300 K on 44 crystals that are bonded in three dimensions, it lay typically 13% above single crystals' measured values and 50% above polycrystals', and one in ten was off by a factor of 2. None of those was a metal or a magnet, or held hydrogen."}, "notes": ["The conductivity is a mean over directions, for the perfect lattice as it is at 0 K, whether or not that survives to this temperature.", "The force constants were fitted to the forces in 78 randomly displaced supercells, with Born charges found by perturbation theory with PBEsol+U, on the crystal as relaxed in that, with a U of 3.5 eV on Pd.", "The forces are those of the antiferromagnetic state that was calculated, at 0 K. Heat that the spins carry is left out, and so is their scattering of phonons. That scattering would lower the lattice's part, above all where the spins are disordered. In our test at 300 K, MnF₂, MnO and MnTe, and NiO and Fe₂O₃ with a U, came out at 0.7 to 1.4 times their measured conductivities, but Cr₂O₃ at 3.4 times.", "The strongest bonds set the cubic forces' share, which says little of a loosely held atom.", "The carriers' medians are weighted by the heat that each mode carries, and that of the free path needn't be the product of the other two. These medians follow whichever modes still carry the heat, so more scattering can raise them.", "The carriers' speed along a direction is only its part that way, and the figures that name no direction are of the mean.", "Branches are counted from the lowest at each wavevector.", "The phonons' mesh has 405 wavevectors, and a listed mode's share of the heat is that of all its equivalent wavevectors together. The modes nearest Γ also stand for the longer waves that the mesh misses, so their shares, and those of the lowest frequencies, depend on the mesh.", "Tunnelling between branches is in the conductivity, and is left out of the shares of the heat and of the medians.", "The grains' walls are taken to scatter every phonon. The values by axis within one grain include tunnelling.", "The crystal is taken as perfectly ordered, and any mixing of its elements on one kind of site, as in a solid solution, would usually lower the conductivity, and greatly if their masses differ widely.", "The heat capacity and the diffusivity too are the vibrations' alone.", "Wavevectors q are in the reciprocal axes of the conventional cell.", "The values leave out spin–orbit coupling.", "The remaining notes are on the crystal's structure and ground state.", "r²SCAN can choose the wrong magnetic order, or give one to a crystal that really has none."], "caution": "The crystal's structure or ground state is in some doubt; see the notes after the results.", "structure": {"cell": {"a": 5.194, "c": 9.192}, "sites": [["Pd", "2b", 0, 0, 0], ["Pt", "2c", "1/3", "2/3", 0.25], ["Te", "2d", "2/3", "1/3", 0.25], ["O", "12i", 0.008, 0.3622, 0.6345]], "relaxed_in": "r²SCAN", "starting_structure": "a calculated one from the Alexandria database"}, "values": {"conductivity_W_per_m_K": 16, "conductivity_by_axis_W_per_m_K": {"a": 20, "b": 20, "c": 9.6}, "isotopically_pure_conductivity_W_per_m_K": 17, "conductivity_in_100_nm_grains_W_per_m_K": 8.5, "conductivity_by_axis_within_one_100_nm_grain_W_per_m_K": {"a": 10, "b": 10, "c": 5.0}, "frequency_below_which_heat_is_carried_in_100_nm_grains_cm-1": {"50%": 88, "90%": 175}, "percent_of_heat_by_the_lowest_three_branches_in_100_nm_grains": 53, "lattice_thermal_diffusivity_mm2_per_s": 6.4, "isochoric_heat_capacity_MJ_per_m3_K": 2.57, "heat_carriers": {"median_free_path_nm": 84, "median_speed_km_per_s": 2.7, "median_lifetime_ps": 28, "percent_of_heat_capacity_that_carries_half_the_heat": 1.3}, "heat_carriers_along_the_best_direction": {"median_speed_km_per_s": 2.3, "median_lifetime_ps": 27, "percent_of_heat_capacity_that_carries_half_the_heat": 0.72}, "heat_carriers_along_the_worst_direction": {"median_speed_km_per_s": 1.8, "median_lifetime_ps": 34, "percent_of_heat_capacity_that_carries_half_the_heat": 0.54}, "frequency_below_which_heat_is_carried_cm-1": {"50%": 66, "90%": 146}, "percent_of_heat_by_frequency_cm-1": {"0 to 40": 17, "40 to 60": 29, "60 to 80": 16, "80 to 100": 17, "100 to 120": 7, "120 to 140": 4, "140 to 160": 2, "160 to 180": 4, "over 180": 5}, "percent_of_heat_by_branch": {"1": 19, "2": 25, "3": 24, "4": 5, "5": 11, "6": 4, "7 to 54": 11}, "modes_that_carry_the_most_heat": [{"branch": 3, "at": "q = (1/9, 0, 0)", "equivalent_wavevectors": 6, "frequency_cm-1": 51, "speed_km_per_s": 6.0, "lifetime_ps": 74, "percent_of_heat": 8.7}, {"branch": 3, "at": "q = (1/9, 0, 1/5)", "equivalent_wavevectors": 12, "frequency_cm-1": 58, "speed_km_per_s": 5.4, "lifetime_ps": 36, "percent_of_heat": 5.6}, {"branch": 2, "at": "q = (1/9, 0, 0)", "equivalent_wavevectors": 6, "frequency_cm-1": 26, "speed_km_per_s": 3.1, "lifetime_ps": 170, "percent_of_heat": 5.5}, {"branch": 1, "at": "q = (1/9, 0, 1/5)", "equivalent_wavevectors": 12, "frequency_cm-1": 29, "speed_km_per_s": 2.6, "lifetime_ps": 110, "percent_of_heat": 4.0}, {"branch": 2, "at": "q = (1/9, 0, 1/5)", "equivalent_wavevectors": 12, "frequency_cm-1": 33, "speed_km_per_s": 3.0, "lifetime_ps": 51, "percent_of_heat": 2.5}, {"branch": 3, "at": "q = (0, 0, 1/5)", "equivalent_wavevectors": 2, "frequency_cm-1": 30, "speed_km_per_s": 4.1, "lifetime_ps": 130, "percent_of_heat": 2.3}, {"branch": 1, "at": "q = (1/9, 0, 2/5)", "equivalent_wavevectors": 12, "frequency_cm-1": 44, "speed_km_per_s": 2.6, "lifetime_ps": 66, "percent_of_heat": 1.9}, {"branch": 2, "at": "q = (1/9, 1/9, 0)", "equivalent_wavevectors": 6, "frequency_cm-1": 46, "speed_km_per_s": 3.2, "lifetime_ps": 76, "percent_of_heat": 1.9}], "heat_capacity_weighted_anharmonic_linewidth_percent_of_frequency": 0.71, "cubic_forces_at_classical_thermal_displacements_percent_of_harmonic": 13, "four_phonon_percent_of_heat_carrying_phonons_scattering": 3, "tunnelling_percent_of_conductivity": 1}, "ground_state": {"method": "r²SCAN", "program": "dft", "energy_above_hull_meV_per_atom": 16, "magnetic_order": "antiferromagnetic"}, "notes_on_the_results": {"notes": ["The conductivity would be 3% higher without four-phonon scattering, and 1% higher in the relaxation-time approximation.", "Our own correction for the longest sound waves, which phono3py's mesh samples poorly, gives 13% of the conductivity.", "By the fitted force constants, the lowest optical mode at Γ is 77 cm⁻¹, moving the atoms mostly perpendicular to c, with 51% of its kinetic energy on Pt, 30% on Te and 20% on O; and the lowest mode of the waves that double the cell, at A, is 49 cm⁻¹, moving the atoms mostly perpendicular to c, with 41% of its kinetic energy on Pt, 26% on Te, 19% on O and 15% on Pd. A mode can be low because its atoms are heavy, so these shares needn't show which atom is held most loosely.", "A separate calculation of its harmonic spectrum, by frozen waves, found no imaginary mode at its own wavevectors.", "The remaining notes are on the crystal's structure and ground state.", "Without a U, the gap in r²SCAN of a compound with moments on an open d shell can be several times too narrow."]}, "run_times": {"this_property": ["Drawing of randomly displaced supercells: 3 s on 4 vCPUs (AMD EPYC).", "r²SCAN single point, 82 runs (spin-polarised): from 14 s (54 atoms, 2×2×2 k-mesh) to 76 s (90 atoms, 18 k-points) on 16 vCPUs, summing to 45 min.", "PBEsol+U single point (18 atoms, 48 k-points, spin-polarised): 12 s on 4 vCPUs (AMD EPYC).", "PBEsol+U single point (18 atoms, 196 k-points, spin-polarised): 11 s on 16 vCPUs (AMD EPYC).", "PBEsol+U relaxation (18 atoms, 48 k-points, spin-polarised, 6 steps): 10 s on 16 vCPUs (AMD EPYC).", "PBEsol+U single point with band energies, 3 runs (18 atoms, 196 k-points, spin-polarised): from 9 s (bands at 21 k-points) to 17 s (bands at 74 k-points) on 16 vCPUs (AMD EPYC), summing to 39 s.", "PBEsol+U DFPT permittivity and Born charges with their ground state (18 atoms, 144 k-points, further k-points of its own for the field's response, spin-polarised): 51 s on 16 vCPUs (AMD EPYC).", "phono3py and FourPhonon, phonon Boltzmann transport with three-phonon scattering and randomly sampled four-phonon processes, after a fit of force constants to given forces (18 atoms, 405 three-phonon q-points): 3.9 min on 16 vCPUs (AMD EPYC).", "Together these used 14 vCPU-hours."]}}